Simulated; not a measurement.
{"formula": "Cu2MoS4", "space_group": "P-42m", "property": "point defect", "of": {"defect": "interstitial H"}, "method": {"name": "DD-RSH-CAM supercell at one k-point, with the atoms held where r²SCAN+rVV10 left them after a search in PBEsol, and corrected for its size", "program": "VASP 6.6.1, with our DFT code for the band gap and the permittivities, and pydefect 0.10.1 for the correction"}, "notes": ["Charges from +1 to −1 were calculated, in a supercell of 56 atoms whose images lie 10.7 Å apart. There, at one mean-value k-point, away from Γ, VASP relaxed eleven defect structures with PBEsol, and then, with r²SCAN+rVV10, the best at each charge that the defect held. A relaxation stops, often at its first step in the second functional, once it is predicted to gain under 4 meV more in the first or 8 meV in the second, and that gain is counted. One that runs out of steps may have up to 50 meV left. The size correction (after Kumagai and Oba) uses a static permittivity of 5.0 to 7.7 by axis.", "Only its likeliest places were calculated, so a lower one may have been missed. Only the nearest neighbours are listed, so longer bonds may be left out.", "The remaining notes are on the crystal's structure and ground state.", "r²SCAN+rVV10 puts Cu's and Ag's filled d levels too high, so such a compound's gap is typically 0.6 to 1.1 eV too narrow, and can close."], "structure": {"cell": {"a": 5.36, "c": 5.166}, "sites": [["Cu", "2e", 0.5, 0, 0], ["Mo", "1a", 0, 0, 0], ["S", "4n", 0.2404, 0.2404, 0.2494]], "relaxed_in": "r²SCAN+rVV10", "starting_structure": "a calculated one from the Alexandria database"}, "values": {"host_band_gap_eV": 2.27, "stable_charges": [1, 0], "transition_levels": [{"charges": "+1/0", "above_valence_band_eV": 0.99, "below_conduction_band_eV": 1.27}]}, "ground_state": {"method": "r²SCAN+rVV10", "program": "our DFT code", "energy_above_hull_meV_per_atom": 75, "magnetic_order": "none"}, "notes_on_the_results": {"notes": ["VASP then ran DD-RSH-CAM on four of the defect's structures and on the perfect cell, with the atoms held. Those are the states that were stable in r²SCAN or might become so, and the hybrid hasn't tested any other charge. The valence-band top is the perfect cell's highest level, moved by r²SCAN's step from its k-point to the true top, and the gap of 2.3 eV is DD-RSH-CAM's by our DFT code. DD-RSH-CAM's share of exact exchange falls from 100% at short range to 16% at long range, which is the inverse of the crystal's electronic permittivity, and is half way between at 0.4 Å. Where a band edge is made of d levels whose shell isn't full, DD-RSH-CAM's gap can be far too wide: by 1 to 3 eV in the monoxides from MnO to NiO (Liu et al., 2020, J. Phys.: Condens. Matter 32, 015502). In our tests it is 0.7 eV too wide in TiO₂, whose shell is empty, and in LiCoO₂, whose cobalt has no moment, it is 6.5 eV where HSE06 gives 4.2. In our tests DD-RSH-CAM gives Cu₂O its measured gap, but makes those of CuCl, CuBr and CuI 0.5 to 0.8 eV too wide.", "As the Fermi level rises through the gap, the defect's charge goes from +1 to 0. (+1/0) lies 0.99 eV above the valence-band top and 1.27 eV below the conduction-band bottom. No negative state was found to be stable in the gap (though the crossing (0/−1) lies only 0.30 eV inside the conduction band).", "Counting from the valence-band top, the study from r²SCAN+rVV10's energies, in HSE06's gap of 1.8 eV, has (+1/0) at 1.00 eV. That puts (+1/0) 0.83 eV below HSE06's conduction-band bottom.", "At a charge of +1, it has 1 S at 1.38 Å. At a charge of 0, with one unpaired electron and 77% of the atoms' spin on one Mo, it has 1 S at 1.36 Å.", "In r²SCAN+rVV10 the lowest state at a charge of −1 came from the proton's own structure, and lies 0.31 eV below the best from the other starting structures. From +1 to that state the H stays bonded to S, and the highest filled orbital then has its largest share, 34%, on one Mo.", "The remaining notes are on the crystal's structure and ground state.", "Another structure of this formula, one built by analogy with a form of Cu₂WS₄, in space group I-42m, lies 7 meV per atom below the crystal."], "on_the_method": {"known_error": "This sort of defect wasn't checked systematically, but donors' levels deeper than 0.1 eV were 0.4 eV from measured ones on average, and anion vacancies' 0.2 eV."}}, "run_times": {"this_property": ["Our DFT code, r²SCAN DFPT permittivity and Born charges with their ground state (7 atoms, 96 k-points, further k-points of its own for the field's response): 29 s on 4 vCPUs (AMD EPYC).", "Our DFT code, RPA@r²SCAN dielectric matrix at one q-point with its ground state (7 atoms, 4 k-points, 1,332 empty bands, 150 eV screening cutoff): 14 s on 16 vCPUs (AMD EPYC).", "Our DFT code, DD-RSH-CAM single point (7 atoms, 108 k-points): 52 s on 16 vCPUs (Intel Xeon).", "Our DFT code, DD-RSH-CAM's screened stand-in single point with band energies (7 atoms, 108 k-points, bands at 7 k-points): 2.5 min on 16 vCPUs (Intel Xeon).", "Our DFT code, r²SCAN single point, 2 runs (7 atoms): 6 s (54 k-points) and 12 s (250 k-points) on 4 vCPUs (AMD EPYC).", "Our DFT code, r²SCAN single point with band energies, 2 runs (7 atoms, 54 k-points): 8 s (bands at 62 k-points) and 10 s (bands at 24 k-points) on 4 vCPUs (AMD EPYC).", "Our DFT code, HSE06 single point with band energies (7 atoms, 108 k-points, bands at 7 k-points): 61 s on 16 vCPUs (AMD EPYC).", "Our DFT code, r²SCAN single point with band energies (7 atoms, 128 k-points, bands at 4 k-points): 7 s on 4 vCPUs (Intel Xeon).", "Our DFT code, r²SCAN DFPT Γ-point phonons, permittivity and Born charges with their ground state (7 atoms, 96 k-points, further k-points of its own for the field's response): 15 s on 16 vCPUs (AMD EPYC).", "pydefect, finite-size charge corrections, 15 runs: 1 to 2 s each on 4 vCPUs (AMD EPYC), summing to 29 s.", "Its runs, timed or not, include those on the perfect crystal, and the semilocal search for the defect's structures."]}}